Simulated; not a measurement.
{"film": "amorphous In–Zn oxide (In:Zn = 1:3)", "defect": "an oxygen vacancy", "method": "Plane-wave PAW DFT in VASP 6.6.1, with the potentials In_d, Ga_d_GW, Zn, O and H, at 450 eV, in a periodic amorphous cell of about 72 metal atoms, made self-consistent at the one k-point (¼, ¼, ¼). Each run begins with a rough one in PBEsol, which in a charged cell gives a BRMIX warning, as it starts from neutral atoms. Every run is a single point at a structure that r²SCAN relaxed in our DFT code, in a cell that a learned potential had quenched. A defect's structure is a minimum from a search about one site. It needn't be the lowest there, nor its charge the stable one. The cell has one defect for about 100 O, and a uniform background cancels any charge. Its O are matched to the perfect film's by the least movement, which also names any vacant site, and a distance from the defect is from the nearest of that site and its H. r²SCAN and LAK are meta-GGAs, and HSE06 is a screened hybrid. A quadrupole coupling, as NMR sees it, is C_Q = eQV_zz/h, where V_zz is the largest principal value in size of the electric field gradient at the nucleus, with the atoms at rest and no spin. η is that tensor's asymmetry, from 0 to 1, and near 1 the sign of C_Q means little. Q is 2.85783 for ²H, −25.58 for ¹⁷O, 772 for ¹¹⁵In, 107 for ⁷¹Ga and 122 for ⁶⁷Zn, in mb (Pyykkö, Mol. Phys. 116, 1328, 2018), the last good to 8%. The cores are frozen, so their polarisation is left out. The atoms described are any H, any hydroxyl's O, the nearest metal to any H on metal and, where electrons are trapped, the nearby metal or pair of metals whose spheres gain most s electrons in r²SCAN. Beside an H, those must also match the metals that hold the electrons in our DFT code. If that leaves no O or no metal, the most changed one is added, which is that within 4 Å whose 1s level the defect moves most, up or down. In, Ga and Zn count as bonded to O within 2.65, 2.35 and 2.5 Å, and to H within 2.45, 2.2 and 2.25, and H to O within 1.3.", "film's_making": "The film is modelled by 7 cubic, periodic and stoichiometric cells of 153 atoms, with no surface and no hydrogen of their own. A learned potential cooled each from a melt, at 30 K/ps from 1,900 to 700 K, at no pressure. Most compositions were cooled more slowly, but those like this one then tend to crystallise. 3 more of this film's cells were dropped for beginning to crystallise. r²SCAN relaxed the cells to zero pressure, though a cube keeps a shear stress of about 1 GPa, and aged them: it put a vacancy (neutral, and +2) or a proton at each O, or a hydride beside each metal atom, relaxed, undid that and relaxed again, and kept any form that was over 0.04 eV lower with no O–O or metal–metal bond. A wider search can still find lower ones. A sputtered or ALD film isn't made so, and its structure may differ.", "known_errors": "Against PySCF's r²SCAN with all electrons in 11 small molecules, the gradients at In, Ga and Zn were on average 10 to 12% too small with the usual potentials, and 2 to 4% with semicore ones, which free the next s and p shells. With either they were about 4% too small at O, and 3% too large at H. In four cells of amorphous InGaZnO₄, semicore potentials raised In's by 10%, Ga's by 9% and Zn's by 4%. No value here is corrected for that. In five defects' cells with the usual potentials, a cutoff of 600 eV or four k-points moved an element's in r²SCAN by under 1% on average. No larger cell was tried, and no second code has repeated a film.", "lab_check": "Against seven measured couplings of Zn, Ga and O in crystalline oxides and hydroxides, r²SCAN's median miss was 20%, which misses our bar of 15%, LAK's 20% and HSE06's 18%. r²SCAN's were 20 to 26% too small at three Ga, 43% at the one Zn, and up to 17% too large at three O. With semicore potentials, which we tried afterwards, its median miss was 18%. We found none at In or H, or in a film.", "series": "Quadrupole couplings: oxygen vacancies in amorphous In–Zn oxide (In:Zn = 1:3)", "cell": {"name": "cell 6, site 146, from a later search", "atoms_with_no_defect": "In18 Zn54 O81", "side_Å": 12.46, "film's_density_g/cm³": 6.03}, "charge": "+2", "metals_about_the_vacant_site_in_the_perfect_film": "In2Zn2", "atoms_within_4_Å_of_the_defect_or_described_below,_by_their_numbers_in_this_cell,_xyz_in_Å": "the vacant site: 0.00 0.00 0.00; O 82: 1.04 0.70 1.54; Zn 70: -0.87 -1.88 0.54; O 127: 2.00 -0.84 -1.01; Zn 67: 2.19 -0.82 0.88; In 8: 0.97 0.46 -2.27; O 136: -1.10 0.99 -2.30; O 94: -1.02 -1.21 2.25; Zn 19: 1.49 2.37 0.79; In 5: -0.69 0.77 2.76; O 95: -2.44 -1.62 -0.47; O 141: 1.50 2.28 -1.24; Zn 21: 1.13 -2.58 -1.56; O 131: 0.06 -1.55 -2.84; O 122: 0.24 -3.26 0.04; O 113: -3.02 1.53 0.24; In 10: -2.05 -1.05 -2.53; Zn 53: -3.53 -0.33 0.52", "about_this_form": ["The film doesn't go back once this defect is undone, so its changes include a lasting rearrangement."], "nuclei": [{"nucleus": "¹⁷O of atom 127", "is": "the most changed O within 4 Å", "neighbours_(and_how_many_O_each_metal_has)": "Zn at 1.90 Å (4 O), Zn at 2.01 Å (4 O), Zn at 2.02 Å (4 O), In at 2.08 Å (5 O)", "from_the_defect_Å": 2.39, "in_the_perfect_film": "Zn at 1.92 Å (4 O), Zn at 1.95 Å (4 O), Zn at 2.02 Å (4 O), In at 2.15 Å (6 O)", "moved_from_there_Å": 0.35, "in_the_perfect_film_in_r²SCAN": {"C_Q_MHz": 0.73, "η": 0.66}, "C_Q_MHz": {"r²SCAN": -2.14, "LAK": -1.99, "HSE06": -2.32}, "η": {"r²SCAN": 0.22, "LAK": 0.24, "HSE06": 0.2}}, {"nucleus": "⁶⁷Zn of atom 70", "is": "the most changed metal within 4 Å", "neighbours": "O at 1.84, 1.84 and 1.89 Å; nearest metal Zn at 2.90 Å", "from_the_defect_Å": 2.14, "in_the_perfect_film": "O at 1.88, 1.94, 1.95 and 1.96 Å; nearest metal Zn at 2.90 Å", "moved_from_there_Å": 0.2, "in_the_perfect_film_in_r²SCAN": {"C_Q_MHz": -14.6, "η": 0.93}, "C_Q_MHz": {"r²SCAN": 61.6, "LAK": 62.5, "HSE06": 62.2}, "η": {"r²SCAN": 0.16, "LAK": 0.15, "HSE06": 0.18}}], "other_atoms_within_4_Å": {"columns": "the atom (and its neighbours), its distance from the defect in Å, C_Q in MHz in the perfect film in r²SCAN, the same here in r²SCAN, LAK and HSE06, and η here in r²SCAN", "rows": ["O 82 (InZn3) 1.98 2.15 2.74 2.52 2.85 0.69", "Zn 67 (4 O) 2.50 48.3 37.9 38.8 38.1 0.43", "In 8 (5 O, was 6 O) 2.51 -128 -220 -218 -232 0.89", "O 136 (In4) 2.74 2.22 2.21 2.00 2.36 0.82", "O 94 (InZn3) 2.75 2.08 -2.31 -2.16 -2.46 0.78", "Zn 19 (4 O) 2.91 23.6 -18.9 -19.1 -19.8 0.84", "In 5 (5 O) 2.95 228 264 261 279 0.91", "O 95 (InZn3) 2.97 -2.64 -1.89 -1.79 -2.00 0.57", "O 141 (In3Zn) 3.00 2.26 2.57 2.46 2.72 0.42", "Zn 21 (4 O) 3.22 12.1 -15.6 -15.9 -16.3 0.75", "O 131 (In2Zn2) 3.23 2.43 1.38 1.25 1.45 0.23", "O 122 (Zn4) 3.27 1.93 2.59 2.48 2.66 0.68", "O 113 (In2Zn2, was In3Zn) 3.40 2.92 2.66 2.35 2.84 0.78", "In 10 (5 O) 3.42 119 217 214 230 0.93", "Zn 53 (4 O) 3.58 -9.0 10.3 10.5 10.6 0.78"]}, "run_times": ["r²SCAN ground state, with core levels and field gradients, in VASP, 2 runs (152 to 153 atoms): 536 to 542 s each on 16 vCPUs (AMD EPYC, Intel Xeon).", "LAK ground state, with core levels and field gradients, in VASP (152 atoms): 867 s on 16 vCPUs (Intel Xeon).", "HSE06 ground state, with core levels and field gradients, in VASP (152 atoms): 1,683 s on 16 vCPUs (Intel Xeon)."]}